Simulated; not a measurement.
{"formula": "Cu4O3", "space_group": "I4_1/amd", "property": "relaxed structure and ground state", "method": {"name": "B3LYP", "program": "dft", "in_general": "The crystal is relaxed with density functional theory in a plane-wave PAW code, using B3LYP, a hybrid functional that was fitted to molecules, with a fifth of exact exchange, with spin. DFT starts from a learned potential's guess (PET-MAD or PET-OMat) where that lies near the starting structure, and from the starting structure too where the guess goes far. A few collinear magnetic orders are tried wherever a moment survives, and the relaxation keeps the starting symmetry unless such an order lowers it. All this is at 0 K, for perfectly ordered crystals, without zero-point energy, spin–orbit coupling, a Hubbard U or long-range dispersion forces. Here r²SCAN relaxes each crystal first and searches its magnetic orders. B3LYP then relaxes it again on a coarser k-mesh, and its energy is corrected to the usual mesh by the change that r²SCAN shows between the two. In HSE06, where we tested it, that leaves an error of about 2 meV per atom in an insulator, and up to 20 in a metal. Where both functionals give a crystal no moments and a gap of over 0.15 eV, and r²SCAN shows that the coarser mesh displaces its structure, that is corrected in the same way."}, "values": {"volume_Å3_per_atom": 12.43, "density_g_per_cm3": 5.77, "formation_energy_eV_per_atom": -0.735, "band_gap_eV": 2.53, "least_direct_gap_eV": 2.56, "magnetic_order": "antiferromagnetic", "net_spin_moment_μB_per_formula_unit": 0.0, "largest_atomic_spin_moment_μB": 0.67}, "structure": {"origin_choice": 2, "cell": {"a": 5.925, "c": 9.912}, "sites": [["Cu", "8c", 0, 0, 0], ["Cu", "8d", 0, 0, 0.5], ["O", "4a", 0, 0.75, 0.125], ["O", "8e", 0, 0.25, 0.1369]], "relaxed_in": "B3LYP", "starting_structure": "a measured one from the Crystallography Open Database", "before_relaxation": {"space_group": "I4_1/amd", "origin_choice": 2, "cell": {"a": 5.837, "c": 9.932}, "sites": [["Cu", "8c", 0, 0, 0], ["Cu", "8d", 0, 0, 0.5], ["O", "4a", 0, 0.75, 0.125], ["O", "8e", 0, 0.25, 0.1327]]}}, "measured": ["Measured at an unlisted temperature: a = 5.837 Å and c = 9.932 Å (O’Keeffe and Bovin, American Mineralogist 63, 180, 1978; COD 9000603). The relaxed volume is 2.8% larger. In the measured cell, the relaxed fractional coordinates put every atom within 0.05 Å of its measured place."], "notes_on_the_results": {"notes": ["Relaxed Cu₄O₃: space group I4_1/amd, 14 atoms in the primitive cell, 12.43 Å³ per atom, 5.77 g/cm³", "Neighbours: Cu1 has 4 O (2 at 1.93 and 2 at 2.01 Å) [CuO₄ square, angles 82 to 98°]. Cu2 has 2 O at 1.86 Å (180° apart). O1 has 4 Cu at 1.93 Å. O2 has 4 Cu (2 at 1.86 and 2 at 2.01 Å). The shortest Cu–Cu distance is 2.96 Å.", "Formation energy: −0.735 eV per atom, from fcc Cu (space group Fm-3m) and O₂ molecules.", "Magnetism: antiferromagnetic, with no net moment. Spins are opposed in half of the Cu1–Cu1 pairs at 2.96 Å and in 3/4 at 3.24 Å. The moments within atomic spheres, whose radii are about 0.4 of each atom's shortest bond and so grow with it, are Cu1 ±0.67; O2 ±0.15 and 0.00 μB. r²SCAN searched the magnetic orders from nine collinear starts, and its best with opposed spins was then relaxed in B3LYP, as were parallel spins. In B3LYP it lies 9.5 meV per magnetic atom below them. In r²SCAN itself, the best order with opposed spins lies 30 meV per magnetic atom below parallel spins. The parallel state has little or no gap there.", "This order strains the crystal by up to 0.2% and shifts atoms by up to 0.01 Å, which is averaged out in the structure above.", "r²SCAN had relaxed the crystal to 11.83 Å³ per atom.", "Band gap (B3LYP): 2.53 eV, indirect. The least direct gap is 2.56 eV. That is in the zone of the magnetic cell, which is twice as large as the crystal's primitive cell and folds its bands. On this structure r²SCAN's gap is 0.56 eV, and its least direct gap is 0.67 eV."]}, "run_times": {"this_calculation": ["r²SCAN single point, 12 runs: from 8 s (14 atoms, 4×4×4 k-mesh, spin-polarised) to 2.3 min (28 atoms, 100 k-points, spin-polarised, light settings) on 4 vCPUs, summing to 7.4 min.", "r²SCAN single point, 7 runs (spin-polarised): from 12 s (14 atoms, 200 k-points, light settings) to 39 s (28 atoms, 128 k-points) on 16 vCPUs, summing to 2.4 min.", "r²SCAN relaxation, 2 runs (spin-polarised): 11 s (14 atoms, 245 k-points, 6 steps) and 20 s (28 atoms, 60 k-points, 4 steps) on 16 vCPUs (AMD EPYC).", "B3LYP single point (28 atoms, 32 k-points, spin-polarised): 1.7 min on 32 vCPUs (Intel Xeon).", "B3LYP single point, 2 runs (spin-polarised): 38 s (14 atoms, 4×4×4 k-mesh) and 1.7 min (28 atoms, 32 k-points) on 16 vCPUs (AMD EPYC).", "PBEsol+U single point, 4 runs (spin-polarised): from 5 s (14 atoms, 16 k-points) to 16 s (28 atoms, 8 k-points) on 4 vCPUs, summing to 36 s.", "PBEsol+U search for the lowest filling of the orbitals, 2 runs (spin-polarised, light settings): 28 s (28 atoms, 8 k-points) and 45 s (14 atoms, 16 k-points) on 4 vCPUs (AMD EPYC).", "B3LYP single point (28 atoms, 32 k-points, spin-polarised): 7.2 min on 32 vCPUs (AMD EPYC).", "B3LYP single point (14 atoms, 4×4×4 k-mesh, spin-polarised): 2.6 min on 16 vCPUs (Intel Xeon).", "B3LYP relaxation (28 atoms, 32 k-points, spin-polarised, 5 steps): 4.2 min on 32 vCPUs (Intel Xeon).", "B3LYP relaxation (14 atoms, 4×4×4 k-mesh, spin-polarised, 7 steps): 3.3 min on 16 vCPUs (Intel Xeon).", "r²SCAN single point with band energies, 2 runs (28 atoms, 128 k-points, spin-polarised): 43 s (bands at 8 k-points) and 1.9 min (bands at 102 k-points) on 16 vCPUs (Intel Xeon).", "Together these used 11 vCPU-hours."]}}